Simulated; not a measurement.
{"series": "Core levels after adsorption of the metal carbonyls on bare anatase TiO₂(101)", "what_changes": "the metal", "about": "These values are gathered from the members' own records, and the series may have further members that aren't given here. A pair of members is compared in the methods that have both. The methods disagree on it if two put it in opposite orders, each by more than any stated margin, and it's otherwise too close to tell if one is within that margin. Signs are counted likewise. A percentage is null where the mean size is within the margin. Agreement between methods doesn't show that they're right.", "quantities": [{"quantity": "O 1s binding energy from the clean face's vacuum level, in eV", "methods_and_checks": ["Plane-wave PAW DFT in VASP 6.6.1, as the difference of total energies with and without a core hole, corrected on a surface for the hole's periodic images. Each functional takes the same structure, which r²SCAN+rVV10 in our DFT code relaxed, mostly from a learned potential's proposal. Each element's binding energies are tied to one measured line, so the functionals' agreement on their size shows little, and it's their changes between members that test them. The runs have a frozen core, and on our test molecules r²SCAN's 2p shifts of Al, Si, P and S were on average 6 to 7% larger than all-electron PySCF's, by up to 0.6 eV, and some metals' were off by as large a share or more. A small shift whose initial- and final-state parts nearly cancel can be off by a larger one. A member with unlike atoms of an element gives the sort that its note names. Unless the quantity names an element, that atom can be of another element from one member to the next, as the one that binds comes first. Outside metals each face has its own zero, its vacuum level, so a change of binding energy between faces includes that of their potentials, and spectra wouldn't show it as it stands. Members can differ in their site and coverage, and their own records have the known errors."], "members": [{"member": "Mo(CO)6", "note": "", "r²SCAN": 539.47, "HSE06": 539.5, "PBEsol": 539.39}, {"member": "W(CO)6", "note": "1s of O in W(CO)6, bonded to C, and to Ti of the surface; its sort is unchecked against measurements", "r²SCAN": 539.42, "HSE06": 539.44, "PBEsol": 539.34}], "agreement": {"margin": 0.1, "all methods": {"on_each_member's_sign": {"agree": 2, "disagree": 0}, "on_each_pair's_order": {"agree": 0, "disagree": 0, "too_close_to_tell": 1}}, "HSE06 against r²SCAN": {"on_each_member's_sign": {"agree": 2, "disagree": 0}, "on_each_pair's_order": {"agree": 0, "disagree": 0, "too_close_to_tell": 1}, "mean_difference": 0.025, "mean_absolute_difference_as_percent_of_the_mean_size": 0.0, "mean_absolute_difference_in_changes_between_members_as_percent_of_their_mean_size": null}, "PBEsol against r²SCAN": {"on_each_member's_sign": {"agree": 2, "disagree": 0}, "on_each_pair's_order": {"agree": 0, "disagree": 0, "too_close_to_tell": 1}, "mean_difference": -0.08, "mean_absolute_difference_as_percent_of_the_mean_size": 0.0, "mean_absolute_difference_in_changes_between_members_as_percent_of_their_mean_size": null}}}, {"quantity": "C 1s binding energy from the clean face's vacuum level, in eV", "methods_and_checks": ["Plane-wave PAW DFT in VASP 6.6.1, as the difference of total energies with and without a core hole, corrected on a surface for the hole's periodic images. Each functional takes the same structure, which r²SCAN+rVV10 in our DFT code relaxed, mostly from a learned potential's proposal. Each element's binding energies are tied to one measured line, so the functionals' agreement on their size shows little, and it's their changes between members that test them. The runs have a frozen core, and on our test molecules r²SCAN's 2p shifts of Al, Si, P and S were on average 6 to 7% larger than all-electron PySCF's, by up to 0.6 eV, and some metals' were off by as large a share or more. A small shift whose initial- and final-state parts nearly cancel can be off by a larger one. A member with unlike atoms of an element gives the sort that its note names. Unless the quantity names an element, that atom can be of another element from one member to the next, as the one that binds comes first. Outside metals each face has its own zero, its vacuum level, so a change of binding energy between faces includes that of their potentials, and spectra wouldn't show it as it stands. Members can differ in their site and coverage, and their own records have the known errors."], "members": [{"member": "Mo(CO)6", "note": "", "r²SCAN": 293.22, "HSE06": 293.64, "PBEsol": 293.13}, {"member": "W(CO)6", "note": "1s of C in W(CO)6, bonded to O and W; its sort is unchecked against measurements", "r²SCAN": 293.22, "HSE06": 293.63, "PBEsol": 293.12}], "agreement": {"margin": 0.1, "all methods": {"on_each_member's_sign": {"agree": 2, "disagree": 0}, "on_each_pair's_order": {"agree": 0, "disagree": 0, "too_close_to_tell": 1}}, "HSE06 against r²SCAN": {"on_each_member's_sign": {"agree": 2, "disagree": 0}, "on_each_pair's_order": {"agree": 0, "disagree": 0, "too_close_to_tell": 1}, "mean_difference": 0.415, "mean_absolute_difference_as_percent_of_the_mean_size": 0.1, "mean_absolute_difference_in_changes_between_members_as_percent_of_their_mean_size": null}, "PBEsol against r²SCAN": {"on_each_member's_sign": {"agree": 2, "disagree": 0}, "on_each_pair's_order": {"agree": 0, "disagree": 0, "too_close_to_tell": 1}, "mean_difference": -0.095, "mean_absolute_difference_as_percent_of_the_mean_size": 0.0, "mean_absolute_difference_in_changes_between_members_as_percent_of_their_mean_size": null}}}, {"quantity": "shift from the substrate's own line, of a surface atom that the species has changed, in eV", "methods_and_checks": ["Plane-wave PAW DFT in VASP 6.6.1, as the difference of total energies with and without a core hole, corrected on a surface for the hole's periodic images. Each functional takes the same structure, which r²SCAN+rVV10 in our DFT code relaxed, mostly from a learned potential's proposal. Each element's binding energies are tied to one measured line, so the functionals' agreement on their size shows little, and it's their changes between members that test them. The runs have a frozen core, and on our test molecules r²SCAN's 2p shifts of Al, Si, P and S were on average 6 to 7% larger than all-electron PySCF's, by up to 0.6 eV, and some metals' were off by as large a share or more. A small shift whose initial- and final-state parts nearly cancel can be off by a larger one. A member with unlike atoms of an element gives the sort that its note names. Unless the quantity names an element, that atom can be of another element from one member to the next, as the one that binds comes first. Outside metals each face has its own zero, its vacuum level, so a change of binding energy between faces includes that of their potentials, and spectra wouldn't show it as it stands. Members can differ in their site and coverage, and their own records have the known errors."], "members": [{"member": "Mo(CO)6", "note": "2p3/2 of surface Ti bonded to 5 O, and to O of the species; its own record has a doubt; its sort is unchecked against measurements. Its energy was slow to settle, probably as electrons drifted into a level that the hole pulls down, so every functional's value may include some or all of that transfer.", "HSE06": -0.17, "PBEsol": -0.11}, {"member": "W(CO)6", "note": "2p3/2 of surface Ti bonded to 5 O, and to O of the species; its own record has a doubt; its sort is unchecked against measurements. Its energy was slow to settle, probably as electrons drifted into a level that the hole pulls down, so every functional's value may include some or all of that transfer.", "HSE06": -0.17, "PBEsol": -0.1}]}]}